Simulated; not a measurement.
{"formula": "La8Ge5S", "space_group": "I-4", "property": "a calculation that gave no result", "of": {"calculation": "the spins' linear response", "settings": {"transition": "Curie", "functional": "r2SCAN"}}, "method": {"name": "the spins' linear response, for the crystal as relaxed in r²SCAN", "program": "dft"}, "caution": "The crystal's structure or ground state is in some doubt; see the notes after the results.", "structure": {"cell": {"a": 9.286, "c": 9.349}, "sites": [["La", "8g", 0.068, 0.3152, 0.9379], ["La", "8g", 0.0692, 0.1873, 0.3072], ["Ge", "2a", 0, 0, 0], ["Ge", "8g", 0.1251, 0.2477, 0.6242], ["S", "2c", 0, 0.5, 0.25]], "relaxed_in": "r²SCAN", "starting_structure": "a calculated one from the Alexandria database"}, "ground_state": {"method": "r²SCAN", "program": "dft", "energy_above_hull_meV_per_atom": 39, "magnetic_order": "ferromagnetic", "kind_of_order_is_decided_in_this_method": false}, "notes_on_the_results": {"notes": ["The calculation in r²SCAN gave no ordering temperature. In this calculation the moments die, so there is nothing to couple.", "The remaining notes are on the crystal's structure and ground state.", "The magnetic order is undecided, since the lowest states are too close to rank with confidence. DFT often gives a metal weak moments that the real one lacks, so this one's may not be real."]}, "run_times": {"this_calculation": ["r²SCAN single point (14 atoms, 32 k-points, spin-polarised, light settings): 80 s on 4 vCPUs (AMD EPYC)."]}}